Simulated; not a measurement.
{"material": "amorphous SiO₂/largely crystalline HfO₂ with an oxide layer of Lu, at 3.6×10¹⁴ cations/cm²", "family": "thinner and thicker dipole layers between amorphous silica and largely crystalline hafnia", "design": {"dopant": "Lu", "codopant": null, "share": 50, "cations": 4}, "added_cations_1e14_per_cm2": {"Lu": 3.63}, "method": "Learned potentials made this structure. NEP89 quenched the two films, and PET-MAD relaxed them, and then, with every mass set to 25 u, melted the middle of the stack at 5000 K, held it at 3200 K for 4.5 ps, cooled it to 1400 K in 9 ps and then to 100 K, and relaxed it. r²SCAN at 500 eV (PAW, Γ point, dipole correction) then relaxed it for up to 12 steps, towards 0.12 eV/Å. Atoms tagged 0 stayed where the potentials put them, and those tagged 2 moved as one body. The undoped stacks' and crystalline oxides' values were calculated beforehand in the DFT code, with the same PAW files. A threshold shift is the vacuum step of a blank, which is the same stack with a layer of HfO₂, less this stack's. The blank's layer has as many cations as this one. What HSE06 adds to the blank is taken from a blank with eight. No cell was tested for whether bonds still join the silica to the hafnia.", "check_against_measurements": "At this dose the method failed its check. With La, Al and Y, mean shifts from the blank were 0.165 V off, where predicting no shift gives 0.166, though the three came out in the measured order. From the stack with no layer, which wasn't the check's zero, they were 0.05 V off. The measured values were interpolated or scaled from other doses, and the other elements and quantities are unchecked at this one. No measured shift was compared for Lu.", "limits": "There is no silicon channel, gate metal or fixed charge, and the layer was put at the interface by hand. The potentials have no explicit long-range electrostatics. PET-MAD's energies favour large dipoles more than r²SCAN's do, so it probably exaggerates differences between layers. The slab's free faces can set its gap. The melt's height is fixed by an assumed volume for each oxide, which the added thickness mostly repeats.", "note": "This is one small glass. Its step scatters from glass to glass by 0.6 to 1.2 V, depending on the layer, so only the mean of many is a prediction. A state's shares are as the DFT code divides it among the atoms, and another division would give other shares.", "zero_of_the_shifts": "The blank only adds HfO₂ to HfO₂, which should shift nothing, yet its vacuum step lies 0.21 ± 0.05 V from that of the stack with no layer, for an unknown cause. So the zero of these shifts is unsure by about that much, and those from the blank were mostly more negative than the measured ones. This layer's mean shift is negative from the blank and positive from the stack with no layer, so the calculation doesn't show which way it moves a threshold.", "threshold_shift_of_all_cells_V": {"mean": -0.047, "standard_error": 0.087, "cells": 128, "mean_from_the_stack_with_no_layer": 0.166}, "r2SCAN": {"vacuum_step_hafnia_less_silica_eV": -1.536, "slab_gap_eV": 4.01, "highest_filled_state_shares": {"Si": 0.0, "O": 0.93, "Hf": 0.01, "Lu": 0.06}, "lowest_empty_state_shares": {"Si": 0.0, "O": 0.4, "Hf": 0.6, "Lu": 0.0}, "threshold_shift_V": -0.422, "largest_force_left_eV_per_angstrom": 0.398, "dopants": {"Lu": {"effective_coordination_number": 4.64, "oxygen_bond_angstrom": 2.199, "share_of_its_oxygens_on_Si": 0.41, "share_of_its_oxygens_on_Hf": 0.71}}, "Si_O_Si_bridges": 42, "oxygens_on_one_Si": 12, "O_O_bonds": 0}, "structure_from_the_learned_potentials": {"cell_angstrom": [10.5, 10.5, 28.0], "elements": "Si Si Si O Si O Si O O O O Si Si Si Si O O Si O Si Si O O Si O Si O O Si O O Si O Si O Si Si O Si Si Si O O O O O O O O Si O O O O Si O O O O O O O O O O O O O O O O O O Hf Hf O O O O O O O O O Hf O O O O O O O O Hf O O O Hf O Hf O O Hf O Hf Hf Hf O O O Hf O O Hf Hf O O Hf O O Hf Hf O O O Hf Hf O O Hf Hf O Hf O O O O Hf Hf O O Hf O O Lu O O O O O O Lu Lu Lu", "tags": "1011110001110111010111011010011010000100011100000101010010010000010101112111121121112221222121112212112211222222221122221121211112112121121212211111111111", "positions_angstrom": [[4.417, 7.085, 10.714], [4.583, 10.281, 6.267], [5.671, 4.91, 12.285], [1.052, 2.31, 11.484], [0.807, 5.192, 18.0], [8.239, 3.833, 10.232], [7.96, 3.932, 8.652], [3.571, 0.845, 5.509], [2.392, 4.998, 7.771], [10.149, 2.104, 13.634], [5.742, 6.973, 9.777], [10.132, 0.481, 13.5], [2.43, 1.911, 6.026], [2.447, 1.522, 11.307], [5.03, 2.707, 10.69], [2.777, 0.771, 9.908], [4.439, 0.126, 7.87], [0.412, 3.236, 12.703], [9.932, 1.533, 7.525], [8.564, 4.947, 11.358], [9.139, 9.977, 10.928], [7.296, 5.2, 12.357], [4.771, 2.489, 9.047], [3.128, 9.183, 12.39], [5.508, 4.24, 10.803], [3.667, 1.329, 8.671], [3.182, 6.466, 9.869], [2.744, 3.464, 5.597], [8.448, 7.494, 6.823], [8.644, 10.469, 13.946], [2.742, 0.304, 12.399], [3.612, 7.319, 6.554], [4.812, 6.348, 12.152], [7.721, 10.218, 6.085], [0.664, 5.128, 5.905], [2.115, 6.365, 8.602], [6.062, 6.389, 8.292], [9.73, 8.144, 15.589], [2.249, 4.91, 6.146], [8.604, 1.15, 8.379], [9.87, 1.815, 5.921], [1.544, 3.99, 13.501], [9.908, 8.66, 10.383], [8.896, 6.3, 10.503], [9.361, 3.34, 5.584], [0.924, 1.578, 5.456], [7.606, 2.42, 8.194], [9.434, 7.773, 8.101], [8.337, 8.736, 5.783], [9.834, 7.274, 9.59], [4.711, 6.505, 7.432], [3.569, 2.657, 11.436], [7.852, 10.403, 7.698], [7.706, 9.712, 11.595], [9.651, 4.77, 6.327], [9.295, 4.494, 7.9], [0.709, 6.458, 9.366], [6.132, 10.405, 5.74], [3.072, 6.178, 5.497], [10.259, 0.008, 11.979], [4.128, 8.732, 5.967], [7.008, 7.414, 7.517], [8.808, 6.131, 5.993], [6.715, 4.896, 8.282], [2.352, 7.602, 7.563], [9.906, 4.925, 18.751], [8.712, 0.802, 5.342], [4.06, 9.248, 13.797], [2.51, 1.845, 7.653], [9.024, 0.695, 9.848], [1.037, 6.688, 17.384], [9.822, 4.36, 12.198], [8.674, 1.716, 22.585], [2.94, 7.062, 18.65], [8.677, 0.111, 18.613], [4.278, 3.46, 16.753], [6.596, 0.618, 15.216], [8.644, 3.466, 20.63], [1.477, 3.981, 17.102], [6.813, 6.542, 17.851], [0.989, 8.702, 22.658], [2.67, 6.155, 14.589], [2.0, 1.845, 18.499], [2.029, 5.22, 19.102], [4.798, 5.204, 21.115], [8.677, 8.708, 22.594], [8.641, 10.455, 20.638], [4.158, 7.102, 17.029], [5.918, 3.457, 20.818], [3.428, 1.708, 22.597], [8.646, 6.966, 20.629], [4.497, 1.721, 18.916], [0.674, 6.96, 20.829], [3.226, 3.466, 18.526], [6.94, 3.699, 17.179], [4.537, 8.73, 19.008], [3.429, 8.699, 22.585], [7.388, 6.957, 22.211], [4.13, 0.064, 16.741], [10.054, 5.212, 21.116], [5.961, 1.642, 11.456], [1.873, 8.235, 12.62], [7.382, 3.462, 22.211], [3.394, 6.938, 20.637], [5.909, 8.19, 17.592], [3.092, 0.07, 18.493], [10.054, 8.707, 21.128], [3.388, 10.461, 20.64], [3.389, 3.448, 20.631], [3.427, 5.195, 22.591], [10.054, 1.71, 21.123], [0.987, 1.71, 22.653], [0.984, 5.21, 22.649], [7.385, 10.459, 22.219], [4.173, 7.364, 14.984], [5.224, 5.698, 15.224], [0.666, 3.46, 20.832], [2.138, 10.455, 22.228], [6.238, 8.705, 22.642], [0.667, 10.457, 20.845], [8.555, 3.288, 18.344], [5.625, 5.133, 17.08], [6.233, 5.208, 22.64], [6.214, 8.341, 15.583], [8.674, 5.216, 22.582], [7.936, 9.61, 15.618], [2.668, 10.488, 15.17], [7.183, 9.693, 17.599], [9.907, 1.721, 18.956], [2.137, 6.951, 22.222], [0.382, 8.78, 17.169], [2.004, 8.778, 18.653], [4.797, 1.709, 21.121], [1.531, 0.006, 16.964], [6.235, 1.714, 22.644], [7.34, 1.626, 18.516], [9.832, 8.891, 18.87], [4.805, 8.703, 21.118], [0.744, 1.986, 16.844], [5.913, 10.458, 20.834], [0.785, 10.272, 14.374], [2.138, 3.456, 22.22], [5.92, 6.954, 20.82], [4.55, 5.144, 18.886], [6.618, 0.363, 12.895], [5.006, 3.956, 13.374], [4.075, 8.636, 11.182], [2.236, 1.954, 15.393], [9.508, 0.004, 16.742], [2.276, 8.479, 15.627], [9.544, 2.952, 16.7], [5.802, 1.677, 17.005], [0.983, 7.464, 14.3], [3.301, 4.062, 14.606]]}, "structure_after_r2SCAN": {"cell_angstrom": [10.5, 10.5, 28.0], "elements": "Si Si Si O Si O Si O O O O Si Si Si Si O O Si O Si Si O O Si O Si O O Si O O Si O Si O Si Si O Si Si Si O O O O O O O O Si O O O O Si O O O O O O O O O O O O O O O O O O Hf Hf O O O O O O O O O Hf O O O O O O O O Hf O O O Hf O Hf O O Hf O Hf Hf Hf O O O Hf O O Hf Hf O O Hf O O Hf Hf O O O Hf Hf O O Hf Hf O Hf O O O O Hf Hf O O Hf O O Lu O O O O O O Lu Lu Lu", "tags": "1011110001110111010111011010011010000100011100000101010010010000010101112111121121112221222121112212112211222222221122221121211112112121121212211111111111", "positions_angstrom": [[4.433, 7.1, 10.667], [4.583, 10.281, 6.267], [5.797, 4.954, 12.26], [1.34, 2.638, 11.613], [1.208, 5.365, 17.642], [8.291, 3.904, 10.225], [7.96, 3.932, 8.652], [3.571, 0.845, 5.509], [2.392, 4.998, 7.771], [10.267, 2.444, 13.533], [5.769, 6.972, 9.775], [10.365, 0.821, 13.368], [2.43, 1.911, 6.026], [2.557, 1.6, 11.355], [5.177, 2.714, 10.653], [2.76, 0.866, 9.93], [4.439, 0.126, 7.87], [0.545, 3.609, 12.704], [9.932, 1.533, 7.525], [8.636, 5.083, 11.272], [9.326, 10.064, 10.933], [7.399, 5.277, 12.311], [4.771, 2.489, 9.047], [3.235, 9.196, 12.299], [5.551, 4.285, 10.792], [3.667, 1.329, 8.671], [3.198, 6.429, 9.877], [2.744, 3.464, 5.597], [8.448, 7.494, 6.823], [8.895, 10.786, 13.785], [2.773, 0.294, 12.363], [3.612, 7.319, 6.554], [4.923, 6.439, 12.156], [7.721, 10.218, 6.085], [0.664, 5.128, 5.905], [2.115, 6.365, 8.602], [6.062, 6.389, 8.292], [9.972, 8.313, 15.351], [2.249, 4.91, 6.146], [8.604, 1.15, 8.379], [9.87, 1.815, 5.921], [1.494, 4.536, 13.611], [10.107, 8.762, 10.349], [8.862, 6.462, 10.443], [9.361, 3.34, 5.584], [0.924, 1.578, 5.456], [7.606, 2.42, 8.194], [9.434, 7.773, 8.101], [8.337, 8.736, 5.783], [9.896, 7.372, 9.581], [4.711, 6.505, 7.432], [3.817, 2.567, 11.558], [7.852, 10.403, 7.698], [7.955, 9.699, 11.668], [9.651, 4.77, 6.327], [9.295, 4.494, 7.9], [0.721, 6.473, 9.377], [6.132, 10.405, 5.74], [3.072, 6.178, 5.497], [10.488, 0.27, 11.855], [4.128, 8.732, 5.967], [7.008, 7.414, 7.517], [8.808, 6.131, 5.993], [6.715, 4.896, 8.282], [2.352, 7.602, 7.563], [10.357, 5.108, 18.48], [8.712, 0.802, 5.342], [4.338, 9.371, 13.566], [2.51, 1.845, 7.653], [9.046, 0.735, 9.843], [1.3, 6.773, 16.846], [9.988, 4.649, 12.046], [9.132, 1.942, 22.293], [3.458, 7.25, 18.333], [9.075, 0.299, 18.333], [4.695, 3.761, 16.473], [6.853, 0.923, 14.994], [9.102, 3.692, 20.338], [1.9, 4.123, 16.794], [7.12, 7.015, 17.496], [1.447, 8.928, 22.366], [3.262, 6.186, 14.608], [2.436, 2.064, 18.236], [2.441, 5.479, 18.725], [5.256, 5.43, 20.823], [9.135, 8.934, 22.302], [9.099, 10.681, 20.346], [4.556, 7.326, 16.593], [6.376, 3.683, 20.526], [3.886, 1.934, 22.305], [9.105, 7.192, 20.337], [4.915, 1.94, 18.622], [1.132, 7.186, 20.537], [3.658, 3.678, 18.242], [7.362, 4.007, 17.004], [4.933, 8.922, 18.719], [3.887, 8.925, 22.293], [7.846, 7.183, 21.919], [4.515, 0.118, 16.507], [10.512, 5.438, 20.824], [6.228, 1.706, 11.321], [2.118, 8.152, 12.699], [7.84, 3.688, 21.919], [3.853, 7.164, 20.345], [6.146, 8.608, 17.11], [3.47, 0.242, 18.237], [10.512, 8.933, 20.836], [3.846, 10.687, 20.348], [3.847, 3.674, 20.339], [3.885, 5.421, 22.299], [10.512, 1.936, 20.831], [1.445, 1.936, 22.361], [1.442, 5.436, 22.357], [7.843, 10.685, 21.927], [4.805, 7.375, 14.473], [6.045, 5.972, 14.866], [1.124, 3.686, 20.54], [2.597, 10.681, 21.936], [6.696, 8.931, 22.35], [1.125, 10.683, 20.553], [8.985, 3.496, 18.08], [6.107, 5.464, 16.792], [6.691, 5.434, 22.348], [6.605, 8.65, 15.1], [9.132, 5.442, 22.29], [8.432, 9.719, 15.354], [2.948, 10.546, 14.946], [7.583, 9.938, 17.277], [10.353, 1.905, 18.654], [2.595, 7.177, 21.93], [0.757, 8.95, 16.873], [2.407, 8.88, 18.343], [5.255, 1.935, 20.829], [1.914, 0.184, 16.804], [6.693, 1.94, 22.352], [7.773, 1.85, 18.227], [10.259, 9.11, 18.625], [5.263, 8.929, 20.826], [1.09, 2.102, 16.629], [6.371, 10.684, 20.542], [1.005, 10.74, 14.317], [2.596, 3.682, 21.928], [6.378, 7.18, 20.528], [4.977, 5.414, 18.594], [6.768, 0.434, 12.87], [5.143, 4.039, 13.378], [4.087, 8.665, 11.025], [2.643, 2.078, 15.185], [9.927, 0.205, 16.49], [2.375, 8.664, 15.403], [9.952, 3.171, 16.437], [6.214, 1.939, 16.725], [1.351, 7.06, 14.338], [3.434, 4.044, 14.575]]}, "run_times": ["melt and quench of 2 cells with the learned potential PET-MAD, 64 runs (154 atoms): 1,735 to 4,875 s each on 4 vCPUs (AMD EPYC, Intel Xeon).", "r²SCAN relaxation, 128 runs (154 atoms): 93 to 988 s each on 16 vCPUs (AMD EPYC, Intel Xeon).", "HSE06 single point, 4 runs (154 atoms): 385 to 633 s each on 16 vCPUs (AMD EPYC, Intel Xeon)."]}